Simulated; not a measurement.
{"formula": "Li5AsS4Br2", "space_group": "Amm2", "property": "refractive index and optical absorption", "method": {"name": "r²SCAN by independent particles, moved to HSE06's gap, without excitons, local fields, phonons or spin–orbit coupling", "program": "dft", "known_error": "In our tests on 54 crystals with direct gaps over 1.2 eV, it missed the refractive index measured below the gap by 3% on average, while Abbe numbers were about a quarter too high, and absorption near the edge was often only half the measured."}, "notes": ["The onsets share the error of HSE06's gap. In our tests on 150 semiconductors to which it gave 1 to 4 eV, HSE06 missed the measured gap by 0.3 eV on average, and was up to about 1 eV too narrow in ionic ones.", "Coordinates of k are in the reciprocal axes of the conventional cell.", "The remaining notes are on the crystal's structure and ground state.", "The gap in r²SCAN is typically 20 to 30% too narrow, by our tests."], "values": {"refractive_index_at_long_wavelengths": 2.02, "electronic_permittivity": 4.06, "refractive_index_at_589_nm": 2.09, "refractive_index_at_589_nm_by_polarisation": {"along a": 2.05, "along b": 2.09, "along c": 2.12}, "birefringence_at_long_wavelengths": 0.051, "birefringence_at_589_nm": 0.065, "abbe_number": 19, "onset_of_direct_absorption_at_1_per_μm_eV": 3.57, "onset_above_band_gap_eV": 0.35, "onset_of_direct_absorption_at_10_per_μm_eV": 3.96, "direct_absorption_at_589_nm_per_μm": 0, "efficiency_of_an_ideal_solar_cell_0.5_μm_thick_by_direct_absorption_percent": 1.2}, "structure": {"cell": {"a": 7.452, "b": 10.695, "c": 6.162}, "sites": [["Li", "2a", 0, 0, 0], ["Li", "8f", 0.2653, 0.1888, 0.48], ["As", "2b", 0.5, 0, 0.0268], ["S", "4c", 0.265, 0, 0.2372], ["S", "4e", 0.5, 0.166, 0.8193], ["Br", "4d", 0, 0.1729, 0.7343]], "relaxed_in": "r²SCAN", "starting_structure": "a calculated one, made by putting other elements into a structure from the Materials Project or the Crystallography Open Database and relaxing it with the learned potential PET-OMat"}, "ground_state": {"method": "r²SCAN", "program": "dft", "energy_above_hull_meV_per_atom": 24, "magnetic_order": "none"}, "notes_on_the_results": {"notes": ["Every transition is moved up by 0.80 eV, which makes the least direct gap 3.31 eV, as in HSE06. The band gap in HSE06 is 3.22 eV, and without phonons nothing is absorbed between the two.", "The transition across r²SCAN's least direct gap, at the zone-boundary point k = (0, 1, 0), is forbidden or nearly so: its Kane energy 2|p|²/m is under 0.01 eV. The first transition at that point whose mean Kane energy is 1 eV or more lies 1.93 eV higher.", "Some polarisation reaches 1 per μm at 3.50 eV, and at 3.63 eV all of them do, a spread of 0.14 eV. By axis, it is first reached at 3.50 eV along a, 3.63 eV along b and 3.56 eV along c.", "Up to 10 eV, the mean ε₂, smoothed by 0.1 eV, has peaks of 2.2 at 4.8 eV, 4.7 at 6.0 eV, 4.6 at 6.6 eV and 7.2 at 9.5 eV."]}, "run_times": {"this_property": ["HSE06 single point with band energies (12 atoms, 45 k-points, bands at 6 k-points): 22 s on 16 vCPUs (Intel Xeon).", "r²SCAN single point with independent-particle optics (12 atoms, 72 k-points, 36-point k-mesh for the optics, 82 bands, k·p interpolation between the k-points): 64 s on 4 vCPUs (Intel Xeon).", "r²SCAN single point with independent-particle optics (12 atoms, 72 k-points, 1 k-point for the optics, 23 empty bands): 27 s on 4 vCPUs (Intel Xeon).", "Together these used 12 vCPU-minutes."]}}